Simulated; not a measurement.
{"formula": "BaCaCdSb2", "space_group": "Cmc2_1", "property": "spin–orbit splittings at the band edges", "method": {"name": "r²SCAN with spin–orbit coupling", "program": "dft", "known_error": "In our tests on 11 semiconductors with no atom heavier than tellurium, r²SCAN's split-off energies were typically 5% under the measured ones (in Carrier and Wei, arXiv:cond-mat/0403409), while its gaps are usually too narrow, and its spin splittings have had only one test against measurement (Sakano et al., arXiv:1205.3005)."}, "notes": ["The bands, and so the gap, were made self-consistent with spin–orbit coupling, with no atom moved.", "Coordinates of k are in the reciprocal axes of the conventional cell.", "The remaining notes are on the crystal's structure and ground state.", "Without spin–orbit coupling, a narrow gap in r²SCAN+rVV10 of a compound of Sb, Te, Hg or Tl can be too wide as well as too narrow.", "With spin–orbit coupling a gap in r²SCAN+rVV10 is usually too narrow, so it needn't be nearer the real one than the gap without."], "structure": {"cell": {"a": 4.733, "b": 18.704, "c": 7.415}, "sites": [["Ba", "4a", 0, 0.1978, 0], ["Ca", "4a", 0, 0.0206, 0.3007], ["Cd", "4a", 0, 0.406, 0.132], ["Sb", "4a", 0, 0.1663, 0.5169], ["Sb", "4a", 0, 0.4413, 0.5195]], "relaxed_in": "r²SCAN+rVV10", "starting_structure": "a calculated one from the Open Quantum Materials Database"}, "values": {"r²SCAN_gap_without_the_coupling_eV": 0.6, "r²SCAN_gap_with_the_coupling_eV": 0.44, "valence_top_at": "near k = (0.01, 0.01, 0)", "conduction_bottom_at": "zone-boundary point k = (0, 1, 0)", "valence_split_off_energy_eV": 0.61, "valence_spin_splitting_meV": 14, "valence_spin_splitting_coefficient_α_eV_Å": 0.51, "conduction_spin_splitting_meV": 0, "conduction_spin_splitting_coefficient_α_eV_Å": 0.13}, "ground_state": {"method": "r²SCAN+rVV10", "program": "dft", "energy_above_hull_meV_per_atom": 0, "magnetic_order": "none"}, "notes_on_the_results": {"notes": ["Without the coupling, the valence edge at Γ has three levels within 291 meV. With it, the second pair of levels there lies 153 meV lower than the first, and the third 720 meV lower. That fits one threefold level which the crystal field has split, with a split-off energy of 606 meV, though the levels' orbitals weren't examined.", "Without the coupling, the conduction edge isn't a threefold level that lies clear of the other bands, so it gets no split-off energy.", "Spins at the valence edge: the band's two branches lie 14 meV apart. The edge lies 0.014 Å⁻¹ from Γ, where time reversal makes them meet, and 3.4 meV higher than the band there. Near Γ they part by 2αk, with a linear coefficient α of 0.51 eV Å along [1 0 0], 0.10 along [0 1 0], and next to nothing at right angles to both. The spins keep mostly to one axis, along [0 1 0]. Their component along it makes up 99% of their squared length, with each direction of k weighted by its splitting squared. Rashba's pattern makes up 42% of the spins' squared length, with the same weights.", "Spins at the conduction edge: the band's two branches lie within 1 meV of each other. Near the zone-boundary point k = (0, 1, 0) they part by 2αk, with a linear coefficient α of 0.13 eV Å along [1 0 0] and next to nothing across it. The spins keep mostly to one axis, along [0 1 0]. Their component along it makes up 98% of their squared length, with each direction of k weighted by its splitting squared. Rashba's pattern makes up 35% of the spins' squared length, with the same weights."]}, "run_times": {"this_property": ["r²SCAN single point, 2 runs (10 atoms): 14 s (36 k-points) and 29 s (144 k-points) on 4 vCPUs (AMD EPYC).", "r²SCAN single point with band energies (10 atoms, 80 k-points, bands at 102 k-points): 23 s on 16 vCPUs (AMD EPYC).", "r²SCAN single point with band energies, 4 runs (10 atoms, 80 k-points): from 24 s (bands at 14 k-points) to 34 s (bands at 18 k-points) on 4 vCPUs (AMD EPYC), summing to 1.9 min.", "r²SCAN+SOC single point with band energies (10 atoms, 48 k-points, with a search for the band edges over many further k-points): 71 s on 16 vCPUs (AMD EPYC).", "Together these used 36 vCPU-minutes."]}}